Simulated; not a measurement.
{"formula": "Sr3Fe2N4", "space_group": "Pnna", "property": "electric field gradients and quadrupole couplings", "method": {"name": "r²SCAN", "program": "dft", "known_error": "In our tests on 74 crystals, none a known magnet or with a U, 83 quadrupole couplings lay typically 10% from the measured ones, but small ones can be far off, and in four salts with nearly degenerate d orbitals Fe's Mössbauer splittings were mostly 1.6 to 3 times too large."}, "notes": ["The gradients are for atoms at rest. Vzz is the tensor's principal value of largest size. A coupling is the size of eQVzz/h, for the isotope's tabulated quadrupole moment Q (Stone, IAEA, INDC(NDS)-0833, 2021). A site's number counts its element's sites in the structure's order.", "The remaining notes are on the crystal's structure and ground state.", "r²SCAN can choose the wrong magnetic order, or give one to a crystal that really has none."], "caution": "The crystal's structure or ground state is in some doubt; see the notes after the results.", "values": {"sites": {"Sr1": {"Vzz_1e21_V_per_m2": 6.46, "asymmetry": 0.35, "isotope": "87Sr", "quadrupole_coupling_size_MHz": 47.6, "highest_NQR_line_MHz": 7.86}, "Sr2": {"Vzz_1e21_V_per_m2": -7.99, "asymmetry": 0.43, "isotope": "87Sr", "quadrupole_coupling_size_MHz": 58.9, "highest_NQR_line_MHz": 9.67}, "Fe1": {"Vzz_1e21_V_per_m2": -3.07, "asymmetry": 0.41}, "Fe2": {"Vzz_1e21_V_per_m2": -4.9, "asymmetry": 0.3}, "N1": {"Vzz_1e21_V_per_m2": 1.72, "asymmetry": 0.54, "Vzz_axis": "at 50° to its shortest bond (to Fe)", "isotope": "14N", "quadrupole_coupling_size_MHz": 0.848, "highest_NQR_line_MHz": 0.751}, "N2": {"Vzz_1e21_V_per_m2": -1.33, "asymmetry": 0.69, "Vzz_axis": "at 47° to its shortest bond (to Fe)", "isotope": "14N", "quadrupole_coupling_size_MHz": 0.658, "highest_NQR_line_MHz": 0.606}}}, "structure": {"cell": {"a": 5.958, "b": 9.823, "c": 9.573}, "sites": [["Sr", "4c", 0.25, 0, 0.0985], ["Sr", "8e", 0.1145, 0.1553, 0.4182], ["Fe", "4c", 0.25, 0, 0.7692], ["Fe", "4d", 0.6608, 0.25, 0.25], ["N", "8e", 0.0081, 0.0924, 0.6683], ["N", "8e", 0.1354, 0.647, 0.6222]], "relaxed_in": "r²SCAN", "starting_structure": "a calculated one from the Materials Project"}, "ground_state": {"method": "r²SCAN", "program": "dft", "energy_above_hull_meV_per_atom": 5, "magnetic_order": "antiferromagnetic"}, "notes_on_the_results": {"notes": ["By Löwdin's projections, N1's p orbital along the axis of Vzz holds 1.40 electrons, and the two across it 1.45 each on average; N2's p orbital along the axis of Vzz holds 1.45 electrons, and the two across it 1.42 each on average. These counts move charge from anions to cations, so they compare only between sites with like neighbours, and to about 0.03 electron. In our tests an imbalance of under 0.2 electron followed the gradient poorly.", "The gradients are those of the magnetic state, whose order, uneven filling of the orbitals or slight distortion can give a site a gradient or an asymmetry that the structure's symmetry forbids. Where it makes a site's atoms differ, the largest is given. Vzz runs from −1.33 to −1.28 at N2 and from −7.99 to −7.71 at Sr2. An NQR line leaves out the hyperfine field of that order, which would split it.", "The remaining notes are on the crystal's structure and ground state.", "Without a U, the gap in r²SCAN of a compound with moments on an open d shell can be several times too narrow."]}, "run_times": {"this_property": ["r²SCAN single point with electric field gradients (72 atoms, 32 k-points, spin-polarised): 1.8 min on 16 vCPUs (AMD EPYC).", "r²SCAN single point (72 atoms, 32 k-points, spin-polarised): 2.7 min on 16 vCPUs (AMD EPYC).", "Together these used 72 vCPU-minutes."]}}